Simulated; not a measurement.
{"formula": "Zn3TeO6", "space_group": "R3", "property": "refractive index and optical absorption", "method": {"name": "r²SCAN by independent particles, moved to HSE06's gap, without excitons, local fields, phonons or spin–orbit coupling", "program": "dft", "known_error": "In our tests on 54 crystals with direct gaps over 1.2 eV, it missed the refractive index measured below the gap by 3% on average, while Abbe numbers were about a quarter too high, and absorption near the edge was often only half the measured."}, "notes": ["If p, d or f levels of Te form a band edge, spin–orbit coupling mixes them, which can brighten a weak or forbidden transition, though not one that parity forbids, and can shrink the spread between polarisations.", "The onsets share the error of HSE06's gap. In our tests on 31 oxides and halides of Zn, Cd, Ga, In, Ge, Sn or Sb, HSE06's gap was nearly always narrower than the measured one, by 0.55 eV on average.", "The remaining notes are on the crystal's structure and ground state.", "The gap of an oxide of Zn, Cd, In or tetravalent Sn in r²SCAN is often half the real one."], "caution": "The crystal's structure or ground state is in some doubt; see the notes after the results.", "structure": {"cell": {"a": 5.19, "c": 13.794}, "sites": [["Zn", "3a", 0, 0, 0], ["Zn", "3a", 0, 0, 0.2201], ["Zn", "3a", 0, 0, 0.4919], ["Te", "3a", 0, 0, 0.7068], ["O", "9b", 0.0321, 0.6994, 0.7786], ["O", "9b", 0.0452, 0.3708, 0.2844]], "relaxed_in": "r²SCAN", "starting_structure": "a calculated one from the Open Quantum Materials Database"}, "values": {"refractive_index_at_long_wavelengths": 1.97, "electronic_permittivity": 3.89, "refractive_index_at_589_nm": 2.01, "refractive_index_at_589_nm_by_polarisation": {"across c": 2.02, "along c": 2.0}, "birefringence_at_long_wavelengths": 0.026, "birefringence_at_589_nm": 0.025, "abbe_number": 32, "onset_of_direct_absorption_at_1_per_μm_eV": 3.94, "onset_above_band_gap_eV": 0.69, "onset_of_direct_absorption_at_10_per_μm_eV": 4.66, "direct_absorption_at_589_nm_per_μm": 0, "efficiency_of_an_ideal_solar_cell_0.5_μm_thick_by_direct_absorption_percent": 0.5}, "ground_state": {"method": "r²SCAN", "program": "dft", "energy_above_hull_meV_per_atom": 30, "magnetic_order": "none"}, "notes_on_the_results": {"notes": ["Every transition is moved up by 1.24 eV, which makes the least direct gap 3.28 eV, as in HSE06. The band gap in HSE06 is 3.25 eV, and without phonons nothing is absorbed between the two.", "The transition across r²SCAN's least direct gap, at Γ, is weak: its Kane energy 2|p|²/m is 0.04 eV, as a mean over polarisations (0.06 across c and 0.00 along c). That is summed over the 2 transitions within about 0.03 eV of the lowest. The first transition at that point whose mean Kane energy is 1 eV or more lies 0.76 eV higher.", "Direct absorption that is under 1 per μm, but can still matter in a thick piece, begins at the least direct gap of 3.28 eV.", "Some polarisation reaches 1 per μm at 3.89 eV, and at 3.98 eV all of them do, a spread of 0.08 eV. By axis, it is first reached at 3.89 eV across c and 3.98 eV along c.", "Up to 10 eV, the mean ε₂, smoothed by 0.1 eV, has a peak of 2.1 at 5.8 eV.", "The remaining notes are on the crystal's structure and ground state.", "The crystal lies 30 meV per atom above another structure of this formula, one built by analogy with a form of Zn₂CoTeO₆, in space group C2/c.", "Another structure of this formula, a measured one (COD 2211529) in space group C2/c, lies 23 meV per atom below the crystal."]}, "run_times": {"this_property": ["HSE06 single point with band energies (10 atoms, 98 k-points, bands at 3 k-points): 14 s on 16 vCPUs (AMD EPYC).", "r²SCAN single point with independent-particle optics (10 atoms, 196 k-points, 70 bands, k·p interpolation between the k-points): 32 s on 4 vCPUs (Intel Xeon).", "r²SCAN single point with independent-particle optics (10 atoms, 196 k-points, 1 k-point for the optics, 14 empty bands): 17 s on 4 vCPUs (Intel Xeon).", "Together these used 7.0 vCPU-minutes."]}}